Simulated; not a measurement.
{"formula": "CoNiGa2", "space_group": "P4/mmm", "property": "magnetic ground state among collinear orders", "method": {"name": "r²SCAN", "program": "dft", "known_error": "On metals of V to Ni other than oxides and halides in our tests, it told rightly whether a magnet has a net moment or is an antiferromagnet in 82 of 96, made strong magnets' net moments 14% too large on average, and gave moments to 13 of 22 that have no magnetic order. Its competing phases and elements may have used any of our builds. Put on one zero, their energies agreed within 0.13 meV per atom in nine of ten, but about one magnetic run in fifty ended in another state."}, "notes": ["The moments are spins alone, and a site's is that within a sphere whose radius is about 0.4 of its atom's shortest bond.", "The polarisation is averaged over about 0.1 eV.", "Moments that are too large can reverse the polarisation's sign, as they do in iron.", "r²SCAN puts the magnetic metals Cr, Fe and Co too low in energy beside many of their compounds, so one that has been made can seem unstable, most of all where that element is among its competing phases.", "In our tests r²SCAN made most magnetic metals' net moments too large, a few by over half. A weak moment can be several times too large, and even a large one may not be real."], "caution": "Some of these results are doubtful; see the notes after them.", "values": {"magnetic_order": "ferromagnetic", "kind_of_order_is_decided_in_this_method": true, "net_moment_μB_per_formula_unit": 1.16, "magnetisation_T": 0.28, "site_moments_μB": {"Co": 1.1, "Ni": 0.18}, "spin_polarisation_at_fermi_level_percent": 19, "list_of_orders": [{"order": "parallel spins", "energy_meV_per_magnetic_atom": 0}, {"order": "spins opposed in none of the Co–Co pairs at 2.93 Å and all at 4.02 Å", "energy_meV_per_magnetic_atom": 32}, {"order": "spins opposed in half of the Co–Co pairs at 2.93 Å and none at 4.02 Å", "energy_meV_per_magnetic_atom": 41}, {"order": "spins opposed in half of the Co–Co pairs at 2.93 Å and all at 4.02 Å", "energy_meV_per_magnetic_atom": 54}, {"order": "spins opposed in all of the Co–Co pairs at 2.93 Å and all at 4.02 Å", "energy_meV_per_magnetic_atom": 79}]}, "structure": {"cell": {"a": 4.023, "c": 2.937}, "sites": [["Co", "1a", 0, 0, 0], ["Ni", "1c", 0.5, 0.5, 0], ["Ga", "2e", 0, 0.5, 0.5]], "relaxed_in": "r²SCAN", "starting_structure": "a calculated one from the Alexandria database"}, "ground_state": {"method": "r²SCAN", "program": "dft", "energy_above_hull_meV_per_atom": 26}, "notes_on_the_results": {"notes": ["By their coarse meshes of k-points, the list's energies can be several meV off.", "This is the lowest state found from ten collinear starts. The list's distances and energies, per Co, are from rougher runs with fewer k-points, on the structure relaxed from parallel spins. With the two compared states relaxed and with the full k-points, the best other state lies 29 meV per Co higher. The list leaves out further states, from +85 up."]}}